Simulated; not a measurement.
{"material": "amorphous Ge₁₇S₅₁Te₃₂", "family": "selector and phase-change alloys", "design": {"base": "S", "second": "Te", "second_percent": 32, "third": "Ge", "third_percent": 17, "fourth": null, "fourth_percent": 0}, "nominal_atomic_percent": {"Ge": 17.0, "S": 51.0, "Te": 32.0}, "method": "One cell of this glass, which learned potentials quenched from the melt and DFT then relaxed. One cell's values scatter about the glass's. The melts were cooled under a load, which was chosen to bring six trial glasses near their measured densities. So fast a quench leaves more disorder than a real glass has, and the composition may really crystallise or unmix. The cells were relaxed in r²SCAN+rVV10 at one k-point, without spin, first by VASP and then more tightly by our DFT code, which moved this cell's atoms by up to 1.25 Å. The density, the neighbours, the spectrum and HSE06's levels are our DFT code's, of the cells as it left them. The moduli, the formation energy and any dielectric constant are VASP's, of the cells as VASP had left them. A cell counts as relaxed if no force is over 0.15 eV/Å. A learned potential proposes how the ions follow a strain or a field, and directions in which it slides are pinned. That can leave one cell's modulus a fifth too high. The moduli are Voigt's averages, an upper bound. Neighbours are counted within 0.4 Å of the sum of their covalent radii but not across four-membered rings, and their means are over the atoms. The mean bond length averages each kind of bond's median. The formation energy is from the elements' crystals and molecules, whose runs had their own cutoff and k-meshes, with no correction. The electrons' responses are plain r²SCAN's. The spectrum is our DFT code's, of independent electrons on a 2×2×2 mesh, with the empty bands raised by HSE06's shift. Tauc's line is fitted where α is 100,000 to 400,000 per cm. The index is at 1550 nm, from that spectrum alone. The index leaves out the defects' absorption, below the Tauc gap or under 0.25 eV in r²SCAN. From that cut up to the foot of the range of Tauc's fit, or to 0.2 eV above the cut if that is higher, ε₂ is capped by a curve of Tauc's form, (1 − cut/E)², which is scaled to meet the spectrum there, so that ε₂ falls to zero with no step. That shape is a choice. The cut, and the share of ε₂ that the cap keeps, are the whole glass's. A nearly gapless cell's index can be a fifth from the others'. In plain r²SCAN this cell's gap is 0.61 eV at Γ, but 0.48 eV on the spectrum's mesh, so a gap at Γ overstates its band gap.", "check_against_measurements": {"summary": "Against measurements on chalcogenide films and glasses, this method's mean error, and its root-mean-square error in a change, were: density 3% low and 4% (32 cases, and 1 with no value); Young's modulus 14% low and 20% (32 cases); index 7% high and 11% (18 cases); dielectric constant κ 4% high and 24% (8 cases, and 2 with no value); Tauc gap 22% low and 29% (27 cases). Over amorphous materials of all sorts, they were 1% high and 2% for 50 bond lengths, and 1% high and 13% for 53 coordination numbers. Between like materials the Tauc gap did no better than predicting no change. There were too few cases to judge dielectric constant κ. No formation energy or thermal conductivity was compared. The check didn't have the cap on the spectrum, or our DFT code's relaxation, spectra and levels, so the errors with those are untested.", "properties": {"density": {"bar": "met", "least_change_taken_as_resolved": "10%"}, "Young's modulus": {"bar": "missed, with an error in a change of 20%, against a bar of 13% and 44% for predicting no change", "least_change_taken_as_resolved": "22%"}, "refractive index": {"bar": "missed, with an error in a change of 11%, against a bar of 3.5% and 22% for predicting no change", "least_change_taken_as_resolved": "13%"}, "mean bond length": {"bar": "missed, with an error in a change of 2.7% among films, against a bar of 2% and 22% for predicting no change", "least_change_taken_as_resolved": "4%"}, "mean coordination number": {"bar": "missed, with an error in a change of 13% (15% among films), against a bar of 10% and 69% for predicting no change", "least_change_taken_as_resolved": "17%"}}, "failed": {"Tauc gap, between like materials": "an error in a change of 29%, against a bar of 9% and 24% for predicting no change"}}, "atoms_in_the_cell": {"Ge": 17, "S": 51, "Te": 32}, "density_g_per_cm3": 3.956, "youngs_modulus_gpa": null, "mean_coordination": 2.44, "mean_bond_length_angstrom": 2.392, "formation_energy_ev_per_atom": -0.092, "refractive_index": 2.878, "tauc_gap_ev": 1.152, "bulk_modulus_gpa": null, "shear_modulus_gpa": null, "hse06_gap_between_levels_at_gamma_ev": 0.895, "failures": ["It gave no response to a field. As VASP had left it, its gap in r²SCAN is under 0.25 eV, which is too narrow for a finite field."], "structure_from_the_learned_potential": {"cubic_cell_side_angstrom": 14.296, "positions_angstrom": {"Ge": [[5.221, 8.237, 13.987], [2.406, 6.234, 14.261], [11.61, 3.809, 12.862], [0.137, 5.526, 11.875], [11.751, 9.6, 2.61], [12.081, 9.955, 9.564], [4.76, 10.38, 11.307], [8.653, 3.616, 11.054], [8.064, 5.899, 9.372], [0.488, 7.824, 9.253], [10.851, 6.854, 3.167], [2.252, 0.476, 9.81], [0.55, 10.507, 2.964], [11.968, 12.119, 0.026], [3.42, 13.435, 12.207], [0.236, 3.586, 0.497], [8.943, 8.884, 8.323]], "S": [[3.858, 5.272, 12.893], [13.157, 5.734, 5.33], [12.006, 1.75, 12.109], [10.254, 10.66, 8.463], [12.637, 8.022, 8.612], [4.789, 8.227, 11.782], [6.741, 11.463, 11.333], [1.862, 12.232, 3.485], [0.663, 7.173, 13.233], [8.422, 7.914, 10.258], [0.405, 10.079, 0.736], [11.467, 5.021, 4.298], [3.41, 7.947, 0.973], [1.003, 8.711, 4.096], [12.586, 7.609, 1.993], [10.284, 8.83, 4.098], [0.794, 3.502, 12.614], [13.137, 11.888, 9.189], [4.233, 10.562, 9.122], [7.194, 9.878, 7.35], [9.413, 4.183, 13.091], [1.814, 7.965, 7.438], [1.289, 13.865, 8.073], [6.774, 6.605, 14.054], [12.833, 11.314, 3.515], [9.167, 5.945, 2.056], [7.497, 6.058, 7.213], [8.643, 12.784, 6.004], [0.663, 1.527, 1.332], [13.021, 4.884, 7.142], [4.516, 14.245, 13.921], [1.544, 5.011, 1.634], [8.624, 12.068, 2.542], [0.933, 9.35, 10.724], [11.629, 14.08, 0.969], [5.345, 12.619, 6.615], [9.875, 4.594, 9.476], [14.225, 11.911, 14.286], [12.347, 4.043, 0.682], [5.91, 10.203, 0.437], [3.133, 11.242, 12.535], [10.833, 10.335, 0.735], [6.72, 4.719, 10.69], [4.295, 13.866, 10.192], [12.244, 5.525, 11.583], [3.98, 13.815, 5.743], [11.606, 9.712, 11.709], [2.432, 2.64, 9.428], [1.409, 0.057, 11.855], [8.52, 1.471, 10.627], [1.082, 5.748, 9.872]], "Te": [[5.261, 8.651, 8.06], [3.904, 11.333, 2.512], [3.902, 2.199, 7.276], [12.919, 1.679, 4.972], [12.418, 13.681, 6.341], [9.609, 0.347, 13.896], [4.344, 2.289, 2.5], [0.131, 2.808, 7.063], [1.21, 10.051, 6.386], [9.403, 2.26, 6.689], [11.023, 0.553, 8.468], [1.228, 11.411, 9.216], [3.82, 2.824, 13.424], [6.58, 8.143, 3.85], [12.975, 2.141, 9.784], [6.796, 0.653, 12.376], [8.837, 7.689, 0.311], [5.625, 1.423, 4.869], [5.393, 5.587, 3.33], [9.49, 1.209, 3.95], [6.537, 2.918, 13.943], [7.868, 14.207, 1.757], [10.664, 11.979, 12.025], [6.94, 11.992, 4.408], [4.299, 4.955, 7.462], [7.357, 0.032, 7.323], [7.886, 10.783, 13.397], [4.419, 9.526, 4.684], [7.783, 3.403, 4.171], [3.282, 5.729, 5.055], [9.716, 6.934, 6.772], [1.735, 1.947, 3.45]]}}, "structure_relaxed_by_dft": {"cubic_cell_side_angstrom": 14.291, "positions_angstrom": {"Ge": [[5.21, 8.225, 13.998], [2.341, 6.277, 14.196], [11.603, 3.775, 12.773], [0.109, 5.488, 11.778], [11.998, 9.621, 2.663], [12.109, 9.894, 9.5], [4.762, 10.352, 11.325], [8.607, 3.488, 11.066], [8.031, 5.757, 9.324], [0.523, 7.756, 9.175], [11.024, 6.872, 3.035], [2.157, 0.37, 9.788], [0.839, 10.692, 2.879], [12.027, 12.105, 14.238], [3.265, 13.306, 12.217], [0.241, 3.567, 0.414], [8.912, 8.79, 8.245]], "S": [[3.835, 5.289, 12.879], [13.096, 5.901, 5.416], [11.987, 1.741, 11.962], [10.314, 10.502, 8.286], [12.679, 7.973, 8.544], [4.979, 8.195, 11.769], [6.684, 11.529, 11.454], [1.947, 12.62, 3.14], [0.578, 7.151, 13.151], [8.553, 7.755, 10.187], [0.528, 10.169, 0.691], [11.584, 5.058, 4.207], [3.324, 8.022, 0.893], [1.76, 9.037, 3.96], [12.918, 7.654, 2.142], [10.38, 8.813, 3.987], [0.8, 3.478, 12.522], [13.162, 11.824, 9.179], [4.193, 10.526, 9.151], [7.105, 9.935, 7.622], [9.404, 4.126, 13.062], [1.86, 7.934, 7.38], [1.288, 13.801, 8.0], [6.719, 6.566, 14.242], [13.091, 11.253, 3.675], [9.467, 5.919, 1.803], [7.343, 5.946, 7.204], [8.503, 13.138, 7.887], [0.717, 1.528, 1.269], [12.847, 4.894, 7.152], [4.312, 14.183, 13.931], [1.525, 5.023, 1.567], [8.466, 11.743, 2.59], [0.983, 9.252, 10.688], [11.597, 14.046, 0.931], [5.34, 12.96, 6.902], [9.808, 4.386, 9.4], [0.0, 11.972, 14.182], [12.35, 4.004, 0.599], [5.959, 10.152, 0.492], [3.095, 11.103, 12.587], [11.037, 10.295, 0.769], [6.702, 4.633, 10.714], [4.181, 13.718, 10.225], [12.2, 5.505, 11.503], [3.949, 13.741, 5.716], [11.565, 9.648, 11.637], [2.385, 2.557, 9.549], [1.247, 14.188, 11.795], [8.461, 1.326, 10.758], [1.113, 5.683, 9.798]], "Te": [[5.156, 8.594, 8.07], [3.987, 11.929, 2.056], [3.615, 2.221, 7.331], [12.826, 1.696, 4.974], [12.154, 13.757, 6.381], [9.493, 0.206, 14.006], [4.354, 2.305, 2.306], [0.061, 2.944, 6.933], [1.409, 10.132, 6.486], [9.348, 2.503, 6.657], [10.864, 0.689, 8.526], [1.267, 11.298, 9.24], [3.763, 2.874, 13.447], [6.559, 8.155, 3.897], [13.047, 2.143, 9.713], [6.625, 0.563, 12.449], [8.857, 7.679, 0.134], [5.478, 1.577, 4.87], [5.287, 5.771, 3.235], [9.313, 0.865, 4.321], [6.496, 2.878, 13.937], [7.717, 13.938, 1.787], [10.656, 11.905, 11.971], [7.45, 11.609, 4.736], [4.089, 4.95, 7.442], [6.886, 0.469, 7.661], [7.902, 10.601, 13.397], [4.873, 10.359, 4.293], [7.762, 3.168, 4.092], [3.179, 5.618, 4.975], [9.48, 6.891, 6.543], [1.77, 2.114, 3.351]]}}, "structure_as_vasp_had_left_it": {"cubic_cell_side_angstrom": 14.328, "positions_angstrom": {"Ge": [[5.204, 8.279, 14.124], [2.384, 6.266, 14.252], [11.661, 3.805, 12.812], [0.144, 5.526, 11.811], [11.768, 9.666, 2.598], [12.174, 10.0, 9.552], [4.744, 10.37, 11.402], [8.678, 3.457, 11.095], [8.109, 5.794, 9.423], [0.499, 7.788, 9.162], [10.912, 6.882, 3.066], [2.251, 0.337, 9.859], [0.555, 10.547, 2.91], [12.01, 12.176, 14.278], [3.337, 13.325, 12.298], [0.28, 3.545, 0.389], [8.995, 8.841, 8.413]], "S": [[3.881, 5.298, 12.909], [13.127, 5.967, 5.371], [12.091, 1.76, 11.992], [10.288, 10.638, 8.488], [12.676, 8.051, 8.584], [4.962, 8.222, 11.888], [6.668, 11.548, 11.538], [1.799, 12.338, 3.396], [0.655, 7.185, 13.178], [8.592, 7.785, 10.342], [0.404, 10.134, 0.679], [11.582, 5.097, 4.234], [3.322, 8.001, 0.981], [1.113, 8.762, 4.027], [12.666, 7.71, 1.961], [10.26, 8.824, 4.02], [0.846, 3.505, 12.527], [13.256, 11.9, 9.14], [4.234, 10.505, 9.199], [7.168, 9.887, 7.654], [9.463, 4.126, 13.099], [1.804, 7.907, 7.339], [1.403, 13.901, 8.024], [6.701, 6.601, 14.307], [12.867, 11.337, 3.547], [9.34, 5.893, 1.874], [7.48, 6.042, 7.284], [8.489, 13.061, 6.655], [0.77, 1.486, 1.202], [12.969, 4.999, 7.129], [4.443, 14.202, 13.973], [1.547, 4.992, 1.564], [8.782, 12.097, 2.87], [1.007, 9.296, 10.661], [11.638, 14.158, 0.878], [5.063, 12.979, 6.73], [9.887, 4.418, 9.462], [14.274, 11.979, 14.286], [12.421, 3.987, 0.599], [5.922, 10.234, 0.558], [3.07, 11.129, 12.651], [10.866, 10.417, 0.709], [6.766, 4.611, 10.756], [4.25, 13.682, 10.284], [12.265, 5.543, 11.556], [3.864, 13.885, 5.454], [11.719, 9.756, 11.71], [2.559, 2.546, 9.651], [1.332, 14.259, 11.876], [8.569, 1.3, 10.798], [1.101, 5.712, 9.803]], "Te": [[5.266, 8.55, 8.217], [3.934, 11.553, 2.598], [3.698, 2.207, 7.448], [13.063, 1.844, 4.938], [12.395, 13.929, 6.324], [9.523, 0.227, 13.971], [4.418, 2.3, 2.245], [0.196, 3.074, 6.96], [1.244, 10.038, 6.356], [9.442, 2.618, 6.649], [11.017, 0.84, 8.395], [1.319, 11.316, 9.197], [3.826, 2.878, 13.404], [6.605, 8.125, 3.877], [13.136, 2.173, 9.79], [6.649, 0.553, 12.483], [8.844, 7.686, 0.19], [5.562, 1.682, 4.801], [5.345, 5.666, 3.224], [9.514, 1.208, 4.209], [6.552, 2.881, 13.972], [7.835, 14.098, 1.824], [10.668, 11.968, 12.002], [7.399, 11.822, 4.818], [4.23, 4.936, 7.468], [6.833, 0.313, 7.422], [7.879, 10.656, 13.501], [4.6, 9.731, 4.744], [7.756, 3.391, 4.07], [3.271, 5.592, 5.001], [9.665, 6.945, 6.747], [1.826, 1.999, 3.295]]}}, "notes_on_the_results": {"why_null": "Values of youngs_modulus_gpa, bulk_modulus_gpa and shear_modulus_gpa that aren't known to be sound are left out."}, "run_times": ["melt and quench on a learned NEP in LAMMPS, and an anneal on PET-MAD-S 1.6, 6 runs (100 atoms): 784 to 829 s each on 4 vCPUs (Intel Xeon).", "r²SCAN+rVV10 relaxation in our DFT code, 6 runs (100 atoms): 115 to 612 s each on 8 vCPUs (Intel Xeon).", "r²SCAN optical spectrum and HSE06 levels in our DFT code, 6 runs (100 atoms): 88 to 210 s each on 16 vCPUs (AMD EPYC, Intel Xeon)."]}